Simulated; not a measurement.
{"film": "amorphous InGaZnO₄ of low density (5.53 g/cm³)", "defect": "an oxygen vacancy", "method": "Plane-wave PAW DFT in VASP 6.6.1, with the potentials In_d, Ga_d_GW, Zn, O and H, at 450 eV, in a periodic amorphous cell of about 72 metal atoms, made self-consistent at the one k-point (¼, ¼, ¼). Each run begins with a rough one in PBEsol, which in a charged cell gives a BRMIX warning, as it starts from neutral atoms. Every run is a single point at a structure that r²SCAN relaxed in our DFT code, in a cell that a learned potential had quenched. A defect's structure is a minimum from a search about one site. It needn't be the lowest there, nor its charge the stable one. The cell has one defect for about 100 O, and a uniform background cancels any charge. Its O are matched to the perfect film's by the least movement, which also names any vacant site, and a distance from the defect is from the nearest of that site and its H. r²SCAN and LAK are meta-GGAs, and HSE06 is a screened hybrid. A quadrupole coupling, as NMR sees it, is C_Q = eQV_zz/h, where V_zz is the largest principal value in size of the electric field gradient at the nucleus, with the atoms at rest and no spin. η is that tensor's asymmetry, from 0 to 1, and near 1 the sign of C_Q means little. Q is 2.85783 for ²H, −25.58 for ¹⁷O, 772 for ¹¹⁵In, 107 for ⁷¹Ga and 122 for ⁶⁷Zn, in mb (Pyykkö, Mol. Phys. 116, 1328, 2018), the last good to 8%. The cores are frozen, so their polarisation is left out. The atoms described are any H, any hydroxyl's O, the nearest metal to any H on metal and, where electrons are trapped, the nearby metal or pair of metals whose spheres gain most s electrons in r²SCAN. Beside an H, those must also match the metals that hold the electrons in our DFT code. If that leaves no O or no metal, the most changed one is added, which is that within 4 Å whose 1s level the defect moves most, up or down. In, Ga and Zn count as bonded to O within 2.65, 2.35 and 2.5 Å, and to H within 2.45, 2.2 and 2.25, and H to O within 1.3.", "film's_making": "The film is modelled by 8 cubic, periodic and stoichiometric cells of 168 atoms, with no surface and no hydrogen of their own. A learned potential cooled each from a melt, at 10 K/ps from 1,900 to 700 K, in a swollen box that it then released, which left it less dense, with wider voids. r²SCAN relaxed the cells to zero pressure, though a cube keeps a shear stress of about 1 GPa, and aged them: it put a vacancy (neutral, and +2) or a proton at each O, or a hydride beside each metal atom, relaxed, undid that and relaxed again, and kept any form that was over 0.04 eV lower with no O–O or metal–metal bond. A wider search can still find lower ones. A sputtered or ALD film isn't made so, and its structure may differ.", "known_errors": "Against PySCF's r²SCAN with all electrons in 11 small molecules, the gradients at In, Ga and Zn were on average 10 to 12% too small with the usual potentials, and 2 to 4% with semicore ones, which free the next s and p shells. With either they were about 4% too small at O, and 3% too large at H. In four cells of amorphous InGaZnO₄, semicore potentials raised In's by 10%, Ga's by 9% and Zn's by 4%. No value here is corrected for that. In five defects' cells with the usual potentials, a cutoff of 600 eV or four k-points moved an element's in r²SCAN by under 1% on average. No larger cell was tried, and no second code has repeated a film.", "lab_check": "Against seven measured couplings of Zn, Ga and O in crystalline oxides and hydroxides, r²SCAN's median miss was 20%, which misses our bar of 15%, LAK's 20% and HSE06's 18%. r²SCAN's were 20 to 26% too small at three Ga, 43% at the one Zn, and up to 17% too large at three O. With semicore potentials, which we tried afterwards, its median miss was 18%. We found none at In or H, or in a film.", "series": "Quadrupole couplings: oxygen vacancies in amorphous InGaZnO₄ of low density (5.53 g/cm³)", "cell": {"name": "cell 5, site 166", "atoms_with_no_defect": "In24 Ga24 Zn24 O96", "side_Å": 13.09, "film's_density_g/cm³": 5.53}, "charge": "0", "metals_about_the_vacant_site_in_the_perfect_film": "GaZn3", "atoms_within_4_Å_of_the_defect_or_described_below,_by_their_numbers_in_this_cell,_xyz_in_Å": "the vacant site: 0.00 0.00 0.00; Zn 57: -0.87 1.47 0.37; Ga 43: 0.59 -0.04 1.72; Zn 59: 0.93 1.20 -1.65; O 120: 2.52 0.49 1.08; O 97: 0.17 -0.09 -2.84; O 145: -1.24 -0.72 2.48; O 79: -2.83 0.95 0.48; O 116: 0.33 1.38 2.91; Zn 69: -2.87 -0.69 1.39; O 157: 1.62 -1.41 2.55; O 163: 2.00 2.66 -0.80; Zn 52: -0.33 -3.12 -1.44; O 141: 0.09 -3.51 0.36; O 136: -1.08 3.37 0.24; O 112: 1.53 -2.64 -1.86; O 110: 2.62 0.38 -2.53; Zn 62: 2.00 -3.14 -0.04; Ga 36: 1.67 -1.29 -3.08; O 144: -2.54 1.32 -2.44; Zn 53: -1.66 -0.27 -3.38; Ga 37: 3.00 2.22 0.69; O 77: -1.62 -2.35 -2.66; Ga 39: 3.33 -1.04 1.80", "about_this_form": ["In r²SCAN this form's highest filled level lies 0.3 to 0.7 eV under the conduction edge. "], "nuclei": [{"nucleus": "¹⁷O of atom 116", "is": "the most changed O within 4 Å", "neighbours_(and_how_many_O_each_metal_has)": "Ga at 1.87 Å (4 O), Zn at 1.89 Å (4 O), In at 2.06 Å (5 O)", "from_the_defect_Å": 3.23, "in_the_perfect_film": "Ga at 1.91 Å (5 O), Zn at 1.97 Å (4 O), Zn at 2.13 Å (4 O), In at 2.15 Å (5 O)", "moved_from_there_Å": 0.47, "in_the_perfect_film_in_r²SCAN": {"C_Q_MHz": 2.06, "η": 0.71}, "C_Q_MHz": {"r²SCAN": 3.67, "LAK": 3.27, "HSE06": 3.94}, "η": {"r²SCAN": 0.29, "LAK": 0.34, "HSE06": 0.28}}, {"nucleus": "⁶⁷Zn of atom 57", "is": "a metal with a share of the trapped electrons", "neighbours": "O at 1.91 and 2.03 Å; nearest metal Ga at 2.50 Å", "from_the_defect_Å": 1.75, "in_the_perfect_film": "O at 1.86, 1.99, 2.03 and 2.13 Å; nearest metal Ga at 2.71 Å", "moved_from_there_Å": 0.37, "s_electrons_gained_in_r²SCAN": 0.14, "in_the_perfect_film_in_r²SCAN": {"C_Q_MHz": 26.9, "η": 0.9}, "C_Q_MHz": {"r²SCAN": 38.0, "LAK": 39.0, "HSE06": 39.4}, "η": {"r²SCAN": 0.61, "LAK": 0.62, "HSE06": 0.66}}, {"nucleus": "⁷¹Ga of atom 43", "is": "a metal with a share of the trapped electrons", "neighbours": "O at 1.87, 1.91, 2.09 and 2.10 Å; nearest metal Zn at 2.50 Å", "from_the_defect_Å": 1.81, "in_the_perfect_film": "O at 1.86, 1.91, 1.91, 2.06 and 2.07 Å; nearest metal Zn at 2.71 Å", "moved_from_there_Å": 0.2, "s_electrons_gained_in_r²SCAN": 0.06, "in_the_perfect_film_in_r²SCAN": {"C_Q_MHz": -19.1, "η": 0.41}, "C_Q_MHz": {"r²SCAN": 14.4, "LAK": 15.0, "HSE06": 15.1}, "η": {"r²SCAN": 0.98, "LAK": 0.97, "HSE06": 0.95}}], "other_atoms_within_4_Å": {"columns": "the atom (and its neighbours), its distance from the defect in Å, C_Q in MHz in the perfect film in r²SCAN, the same here in r²SCAN, LAK and HSE06, and η here in r²SCAN", "rows": ["Zn 59 (4 O, was 5 O) 2.25 -32.1 -32.9 -33.4 -34.8 0.77", "O 120 (Ga3) 2.78 4.78 4.65 4.26 4.83 0.78", "O 97 (GaZn2, was GaZn3) 2.85 3.63 4.35 4.03 4.51 0.06", "O 145 (InGaZn2) 2.87 2.57 2.18 2.07 2.23 0.62", "O 79 (InGaZn2) 3.02 -1.65 -1.36 -1.31 -1.39 0.59", "Zn 69 (3 O) 3.27 48.2 49.8 50.4 50.4 0.56", "O 157 (Ga2Zn) 3.34 5.74 5.52 5.17 5.71 0.14", "O 163 (InGaZn) 3.42 4.98 4.60 4.31 4.77 0.56", "Zn 52 (4 O) 3.45 14.4 -25.5 -25.8 -27.1 0.99", "O 141 (InZn2) 3.53 -5.19 3.66 3.49 3.76 0.43", "O 136 (In2Zn) 3.54 4.58 4.78 4.35 5.10 0.52", "O 112 (GaZn2, was GaZn3) 3.57 -2.38 -3.20 -2.91 -3.43 0.75", "O 110 (InGa2Zn) 3.66 -2.28 -2.71 -2.67 -2.75 0.45", "Zn 62 (4 O) 3.72 -21.4 27.8 28.0 28.6 0.91", "Ga 36 (5 O) 3.73 -7.0 -10.6 -10.6 -11.1 0.49", "O 144 (Ga2Zn) 3.76 5.58 5.60 5.26 5.76 0.31", "Zn 53 (5 O) 3.77 -22.6 -26.9 -27.4 -28.0 0.30", "Ga 37 (4 O) 3.79 12.7 12.1 12.0 12.5 0.72", "O 77 (InZn3) 3.90 -2.48 -3.42 -3.18 -3.65 0.97", "Ga 39 (4 O) 3.92 21.7 21.7 21.6 22.6 0.06"]}, "run_times": ["r²SCAN ground state, with core levels and field gradients, in VASP, 2 runs (167 to 168 atoms): 653 to 702 s each on 16 vCPUs (AMD EPYC, Intel Xeon).", "LAK ground state, with core levels and field gradients, in VASP (167 atoms): 916 s on 16 vCPUs (AMD EPYC).", "HSE06 ground state, with core levels and field gradients, in VASP (167 atoms): 3,640 s on 16 vCPUs (AMD EPYC)."]}